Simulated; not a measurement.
{"property": "core-level binding energies and their shifts (XPS)", "surface": "bare α-Al₂O₃(0001)", "species": "What this step leaves on the surface.", "step": "Dissociative adsorption, on bare α-Al₂O₃(0001): CCTBA dissociates at its Co–C bond", "equation": "CCTBA → CO* + C₁₁H₁₀Co₂O₅*", "notation": "A star marks what is bound to the surface.", "molecules": ["CCTBA, dicobalt hexacarbonyl tert-butylacetylene"], "structure_from": "r²SCAN+rVV10 in our DFT code relaxed it, after a search with a learned potential. In that functional the step's energy is -0.76 eV, where a negative one is downhill. That doesn't show that the step occurs, and the product may have lower forms.", "series": ["Core levels after a step on several surfaces: CCTBA dissociates at its Co–C bond, changing the surface"], "slab": "The slab was cut from the bulk crystal, with 4 Al–O₃–Al layers, of which the lowest is held. Its back is bare and relaxed. Here its cell has 56 Al, 90 O, 12 C, 2 Co and 10 H in all, on 1.37 nm², which makes 0.73 of the added species per nm².", "definition": "A binding energy is the energy that takes one electron out of that atom's core shell, with the other electrons relaxed and the nuclei held, as in the main line of an X-ray photoelectron spectrum (XPS). It counts from the clean face's vacuum level, with the substrate's own lines held where they are on the clean face, as spectra are aligned in practice. A measured spectrum counts from the sample's Fermi level, and so lies several eV lower, so it's the distances between the lines here, the substrate's included, that compare with one. A shift is this line less the other, so that a positive one is a higher binding energy. Its initial-state part is the change in the depth of the shell's Kohn–Sham level without a hole, and its final-state part is the rest, which is negative where the hole is better screened. Satellites, multiplets and vibrations are left out.", "method": "Plane-wave PAW DFT in VASP 6.6.1, in r²SCAN, HSE06 and PBEsol, all on that one structure, with a cutoff of 450 eV, real-space projectors, Gaussian smearing of 0.05 eV, the Γ point, and the Coulomb kernel cut off across the vacuum. The PAW files are Al_GW, O, C, Co and H. Each energy is the difference of two self-consistent total energies, with and without the hole (ΔSCF). The hole is spherical and has no spin, and the rest of the core is frozen. The runs have no spin. The electron leaves the slab. Our own classical correction turns the thin slab, with a hole in every cell, into a thick solid with one hole. It treats the hole as a charge in a layered dielectric (after Komsa and Pasquarello, Phys. Rev. Lett. 110, 095505, 2013), whose permittivity is the slab's own answer to a field in r²SCAN. With a hole the bands' fillings are held, with few or no empty bands, so VASP's warnings of too few bands and of their order are expected. The energy is minimised until a step gains under 3 meV, or for at most 16 steps (twice, if those still gain over 30), in PBEsol from the ground state's orbitals, and then in each other functional from the last one's. That aims at the state which grows out of the ground state, though where the hole pulls an empty level down, electrons can drift into it. Charges are Bader's, from critic2, and count the hole's own. They're only a rough guide to a shift, since a hole makes its atom's basin swell, and the border between two atoms of one element moves easily. So a species' gain of Bader electrons overstates what the hole draws from the slab, most of all where its atom is bonded to the surface. A bond here is a distance within about 0.4 Å of the sum of two covalent radii.", "scale": "The calculation gives only differences, so each functional is made to match one measured line of each element, which no shift depends on: Co 2p3/2 at 778.06 eV from the Fermi level in CoTe₂ (as given by Shelke et al., 2025), with HSE06 made to match r²SCAN on CoCp(CO)2 gas instead; C 1s at 290.84 eV in CH4 gas (as given by Wang and Chong, 2025); O 1s at 539.9 eV in H2O gas (as given by Ozaki et al., 2016); Al 2p3/2 at 72.7 eV from the Fermi level in aluminium (as given by Preobrajenski et al., 2021), with HSE06 made to match r²SCAN on AlCl3 gas instead. ", "known_errors": "Our lab check was on OH, water and small molecules on oxides, half of them on TiO₂. r²SCAN missed 14 measured shifts between two lines of one element in one sample by 0.30 eV on average, or 11% of their mean size (HSE06 by 0.31 eV and PBEsol by 0.29 eV), and by 1.1 at most, and had the right sign in 14 of the 14 of 0.2 eV or more. It missed 4 distances between lines of unlike elements by 0.34 eV on average, or 0.16% (HSE06 by 0.26 eV and PBEsol by 0.53 eV), and by 0.5 at most. That met our own marks. It had no case like this one, with such a species on this sort of substrate, so these values' errors may be larger. A transition metal's own line in a compound is less sure: r²SCAN missed 6 measured shifts of Ti, Cr, Fe and Co between gases by 0.45 eV on average, or 18% (HSE06 by 0.30 eV). The scale of Co and Al is set in a metallic crystal, and carries over to other materials less well. On such scales r²SCAN's binding energies of gases were off from measurements by -0.1 to +0.1 eV for Sn, -1.2 to -0.3 eV for Ti, -1.1 to -0.3 eV for Cr, +0.3 to +0.4 eV for Fe and +0.2 to +0.9 eV for Co (at most 0.3%), and no other element was tested. A distance between such a line and another element's has that error too, and shifts between like compounds should be surer. On the molecules by which we chose the PAW files, r²SCAN's shifts differed on average from those of all-electron PySCF, whose whole core relaxes, by 0.04 eV for Co (5%; 2 molecules; 0.17 eV in the final-state part alone), 0.05 eV for C (1%; 10 molecules; 0.03 eV in the final-state part alone), 0.03 eV for O (2%; 8 molecules; 0.05 eV in the final-state part alone) and 0.15 eV for Al (6%; 6 molecules; 0.09 eV in the final-state part alone). In tests on a few insulators and semiconductors, a line moved by 0.03 eV on average and 0.16 at most with the holes twice as far apart, at the same coverage (21 holes, in PBEsol); by 0.03 eV on average and 0.10 at most with a thicker slab (9 holes, in PBEsol); by 0.01 eV on average and 0.08 at most with a finer k-mesh (15 holes, in PBEsol); by 0.03 eV on average and 0.13 at most with a cutoff of 600 eV and exact projectors (9 holes, in r²SCAN). Between our thin slabs of one compound, the distance of the substrate's own lines from each other varies by up to about 0.4 eV (0.7 in SrTiO₃). No shift of a surface species from a free molecule was checked against measurements, and such a one also has the error of the face's vacuum level. The lines are for this coverage, and include the field of the species in the other cells. In three PBEsol tests outside metals, a quarter of the coverage moved a line by 0.14 to 0.37 eV, or 14 to 27% of the species' change to the vacuum level. A line also depends on its structure: bonds 0.02 Å shorter moved one molecule's Hf 4f by 0.22 eV.", "doubts_on_the_structure": ["Each line's atom is described by its bonds in the structure that was used."], "not_calculated": "The lines of 3 further sorts of atom in or beside the species.", "substrate": {"about": "Its own lines are of a hole on one atom near the clean slab's middle, which is only 3 Å under its outermost atoms, moved by their initial-state shifts to the mean of that element's atoms there.", "binding_energy_eV": {"Al 2p3/2": {"r²SCAN": 78.69, "HSE06": 78.57, "PBEsol": 78.47}, "O 1s": {"r²SCAN": 535.34, "HSE06": 535.24, "PBEsol": 535.46}}, "electronic_permittivity_in_the_slab's_middle_in_r²SCAN": 3.2, "change_of_the_vacuum_level_from_the_clean_face's_in_r²SCAN_eV": -0.12}, "lines": [{"line": "Co 2p3/2", "atom": "Co1", "which_is": "Co in C11H10Co2O5, bonded to 4 C and Co, and to O of the surface", "atoms_like_it_with_itself": 1, "bond_lengths_ang": {"C": [1.74, 1.77, 1.91, 1.94], "Co": [2.52], "surface O": [2.18]}, "height_over_the_clean_face's_outermost_heavy_atom_ang": 2.1, "binding_energy_eV": {"r²SCAN": 785.53, "HSE06": 785.56, "PBEsol": 785.42}, "shifts": [{"from": "free CCTBA's Co bonded to 5 C and Co", "eV": {"r²SCAN": -1.34, "HSE06": -1.1, "PBEsol": -1.44}, "initial-state_part_in_r²SCAN_eV": -0.53, "final-state_part_in_r²SCAN_eV": -0.81}], "in_r²SCAN": {"bader_charge_without_and_with_the_hole_e": [0.72, 0.56], "species'_gain_of_bader_electrons_with_the_hole": 0.19, "correction_for_the_hole's_images_already_included_eV": 2.61}}, {"line": "C 1s", "atom": "C2", "which_is": "C in CO, bonded to O, and to Al of the surface", "atoms_like_it_with_itself": 1, "bond_lengths_ang": {"O": [1.12], "surface Al": [2.13]}, "height_over_the_clean_face's_outermost_heavy_atom_ang": 2.3, "doubt": "Its energy was slow to settle, probably as electrons drifted into a level that the hole pulls down. So every functional's value may include some or all of that transfer, and a measured line may be split, or lie higher. The functionals differ by over 1 eV, which is far more than usual.", "binding_energy_eV": {"r²SCAN": 293.37, "HSE06": 294.28, "PBEsol": 293.22}, "shifts": [{"from": "free CCTBA's C bonded to O and Co (the mean of 6 such atoms, at 293.23 eV in r²SCAN, which lie from 293.15 to 293.38)", "eV": {"r²SCAN": 0.14, "HSE06": 0.69, "PBEsol": -0.03}, "initial-state_part_in_r²SCAN_eV": 1.02, "final-state_part_in_r²SCAN_eV": -0.88}], "in_r²SCAN": {"bader_charge_without_and_with_the_hole_e": [1.09, 0.56], "species'_gain_of_bader_electrons_with_the_hole": 0.43, "correction_for_the_hole's_images_already_included_eV": 2.47}}, {"line": "O 1s", "atom": "O3", "which_is": "O in C11H10Co2O5, bonded to C", "atoms_like_it_with_itself": 5, "bond_lengths_ang": {"C": [1.15]}, "height_over_the_clean_face's_outermost_heavy_atom_ang": 2.8, "doubt": "Its energy was slow to settle, probably as electrons drifted into a level that the hole pulls down. So every functional's value may include some or all of that transfer, and a measured line may be split, or lie higher. ", "binding_energy_eV": {"r²SCAN": 538.28, "HSE06": 538.24, "PBEsol": 538.32}, "shifts": [{"from": "the substrate's own line", "eV": {"r²SCAN": 2.95, "HSE06": 3.0, "PBEsol": 2.86}, "initial-state_part_in_r²SCAN_eV": 3.19, "final-state_part_in_r²SCAN_eV": -0.24}, {"from": "free CCTBA's O bonded to C", "eV": {"r²SCAN": -1.24, "HSE06": -1.27, "PBEsol": -1.22}, "initial-state_part_in_r²SCAN_eV": -0.28, "final-state_part_in_r²SCAN_eV": -0.96}], "in_r²SCAN": {"bader_charge_without_and_with_the_hole_e": [-1.14, -0.69], "species'_gain_of_bader_electrons_with_the_hole": 0.15, "range_of_the_like_atoms'_initial-state_shifts_from_this_one_eV": [-0.06, 0.26], "correction_for_the_hole's_images_already_included_eV": 2.61}}, {"line": "Co 2p3/2", "atom": "Co4", "which_is": "Co in C11H10Co2O5, bonded to 5 C and Co, and to Al of the surface", "atoms_like_it_with_itself": 1, "bond_lengths_ang": {"C": [1.75, 1.76, 1.76, 2.02, 2.06], "Co": [2.52], "surface Al": [2.65]}, "height_over_the_clean_face's_outermost_heavy_atom_ang": 3.0, "binding_energy_eV": {"r²SCAN": 785.86, "HSE06": 785.61, "PBEsol": 785.86}, "shifts": [{"from": "free CCTBA's Co bonded to 5 C and Co", "eV": {"r²SCAN": -1.01, "HSE06": -1.04, "PBEsol": -1.0}, "initial-state_part_in_r²SCAN_eV": -0.14, "final-state_part_in_r²SCAN_eV": -0.87}], "in_r²SCAN": {"bader_charge_without_and_with_the_hole_e": [0.3, 0.22], "species'_gain_of_bader_electrons_with_the_hole": 0.18, "correction_for_the_hole's_images_already_included_eV": 2.61}}, {"line": "C 1s", "atom": "C5", "which_is": "C in C11H10Co2O5, bonded to H, C and 2 Co", "atoms_like_it_with_itself": 1, "bond_lengths_ang": {"H": [1.08], "C": [1.33], "Co": [1.91, 2.02]}, "height_over_the_clean_face's_outermost_heavy_atom_ang": 2.3, "binding_energy_eV": {"r²SCAN": 289.04, "HSE06": 289.07, "PBEsol": 289.22}, "shifts": [{"from": "free CCTBA's C bonded to H, C and 2 Co", "eV": {"r²SCAN": -1.15, "HSE06": -1.04, "PBEsol": -1.16}, "initial-state_part_in_r²SCAN_eV": -0.37, "final-state_part_in_r²SCAN_eV": -0.78}], "in_r²SCAN": {"bader_charge_without_and_with_the_hole_e": [-0.31, -1.28], "species'_gain_of_bader_electrons_with_the_hole": 0.16, "correction_for_the_hole's_images_already_included_eV": 2.61}}, {"line": "C 1s", "atom": "C6", "which_is": "C in C11H10Co2O5, bonded to O and Co", "atoms_like_it_with_itself": 5, "bond_lengths_ang": {"O": [1.15], "Co": [1.76]}, "height_over_the_clean_face's_outermost_heavy_atom_ang": 2.8, "doubt": "Its energy was slow to settle, probably as electrons drifted into a level that the hole pulls down. So every functional's value may include some or all of that transfer, and a measured line may be split, or lie higher. ", "binding_energy_eV": {"r²SCAN": 292.17, "HSE06": 292.5, "PBEsol": 292.2}, "shifts": [{"from": "free CCTBA's C bonded to O and Co (the mean of 6 such atoms, at 293.23 eV in r²SCAN, which lie from 293.15 to 293.38)", "eV": {"r²SCAN": -1.06, "HSE06": -1.09, "PBEsol": -1.04}, "initial-state_part_in_r²SCAN_eV": -0.09, "final-state_part_in_r²SCAN_eV": -0.97}], "in_r²SCAN": {"bader_charge_without_and_with_the_hole_e": [0.89, 0.31], "species'_gain_of_bader_electrons_with_the_hole": 0.17, "range_of_the_like_atoms'_initial-state_shifts_from_this_one_eV": [-0.09, 0.19], "correction_for_the_hole's_images_already_included_eV": 2.61}}, {"line": "C 1s", "atom": "C7", "which_is": "C in C11H10Co2O5, bonded to 2 C and 2 Co", "atoms_like_it_with_itself": 1, "bond_lengths_ang": {"C": [1.33, 1.51], "Co": [1.94, 2.06]}, "height_over_the_clean_face's_outermost_heavy_atom_ang": 3.5, "binding_energy_eV": {"r²SCAN": 289.65, "HSE06": 289.72, "PBEsol": 289.87}, "shifts": [{"from": "free CCTBA's C bonded to 2 C and 2 Co", "eV": {"r²SCAN": -0.68, "HSE06": -0.56, "PBEsol": -0.69}, "initial-state_part_in_r²SCAN_eV": 0.12, "final-state_part_in_r²SCAN_eV": -0.8}], "in_r²SCAN": {"bader_charge_without_and_with_the_hole_e": [-0.26, -1.17], "species'_gain_of_bader_electrons_with_the_hole": 0.2, "correction_for_the_hole's_images_already_included_eV": 2.63}}, {"line": "C 1s", "atom": "C8", "which_is": "C in C11H10Co2O5, bonded to 3 H and C", "atoms_like_it_with_itself": 3, "bond_lengths_ang": {"H": [1.09, 1.09, 1.09], "C": [1.54]}, "height_over_the_clean_face's_outermost_heavy_atom_ang": 4.4, "binding_energy_eV": {"r²SCAN": 289.76, "HSE06": 289.81, "PBEsol": 289.78}, "shifts": [{"from": "free CCTBA's C bonded to 3 H and C", "eV": {"r²SCAN": -0.71, "HSE06": -0.62, "PBEsol": -0.71}, "initial-state_part_in_r²SCAN_eV": -0.07, "final-state_part_in_r²SCAN_eV": -0.64}], "in_r²SCAN": {"bader_charge_without_and_with_the_hole_e": [0.06, -1.06], "species'_gain_of_bader_electrons_with_the_hole": 0.13, "range_of_the_like_atoms'_initial-state_shifts_from_this_one_eV": [-0.06, 0.09], "correction_for_the_hole's_images_already_included_eV": 2.8}}, {"line": "O 1s", "atom": "O9", "which_is": "surface O bonded to 3 Al, and to Co of the species", "atoms_like_it_with_itself": 1, "bond_lengths_ang": {"Al": [1.77, 1.82, 1.96], "species Co": [2.18]}, "height_over_the_clean_face's_outermost_heavy_atom_ang": -0.1, "binding_energy_eV": {"r²SCAN": 535.25, "HSE06": 535.17, "PBEsol": 535.4}, "shifts": [{"from": "the substrate's own line", "eV": {"r²SCAN": -0.09, "HSE06": -0.06, "PBEsol": -0.07}, "initial-state_part_in_r²SCAN_eV": 0.1, "final-state_part_in_r²SCAN_eV": -0.19}], "in_r²SCAN": {"bader_charge_without_and_with_the_hole_e": [-1.58, -0.93], "correction_for_the_hole's_images_already_included_eV": 2.4}}, {"line": "Al 2p3/2", "atom": "Al10", "which_is": "surface Al bonded to 3 O, and to C of the species", "atoms_like_it_with_itself": 1, "bond_lengths_ang": {"O": [1.7, 1.71, 1.71], "species C": [2.13]}, "height_over_the_clean_face's_outermost_heavy_atom_ang": 0.3, "binding_energy_eV": {"r²SCAN": 78.67, "HSE06": 78.65, "PBEsol": 78.53}, "shifts": [{"from": "the substrate's own line", "eV": {"r²SCAN": -0.03, "HSE06": 0.08, "PBEsol": 0.06}, "initial-state_part_in_r²SCAN_eV": -0.35, "final-state_part_in_r²SCAN_eV": 0.32}], "in_r²SCAN": {"bader_charge_without_and_with_the_hole_e": [2.46, 2.93], "correction_for_the_hole's_images_already_included_eV": 2.38}}, {"line": "Al 2p3/2", "atom": "Al11", "which_is": "surface Al bonded to 3 O, and to Co of the species", "atoms_like_it_with_itself": 1, "bond_lengths_ang": {"O": [1.72, 1.73, 1.73], "species Co": [2.65]}, "height_over_the_clean_face's_outermost_heavy_atom_ang": 0.4, "binding_energy_eV": {"r²SCAN": 78.17, "HSE06": 78.05, "PBEsol": 78.1}, "shifts": [{"from": "the substrate's own line", "eV": {"r²SCAN": -0.52, "HSE06": -0.52, "PBEsol": -0.37}, "initial-state_part_in_r²SCAN_eV": -0.36, "final-state_part_in_r²SCAN_eV": -0.16}], "in_r²SCAN": {"bader_charge_without_and_with_the_hole_e": [2.43, 2.53], "correction_for_the_hole's_images_already_included_eV": 2.45}}, {"line": "O 1s", "atom": "O12", "which_is": "surface O bonded to 5 Al", "atoms_like_it_with_itself": 1, "bond_lengths_ang": {"Al": [1.88, 1.94, 1.99, 2.15, 2.16]}, "height_over_the_clean_face's_outermost_heavy_atom_ang": -2.2, "binding_energy_eV": {"r²SCAN": 535.64, "HSE06": 535.55, "PBEsol": 535.75}, "shifts": [{"from": "the substrate's own line", "eV": {"r²SCAN": 0.3, "HSE06": 0.31, "PBEsol": 0.29}, "initial-state_part_in_r²SCAN_eV": 0.45, "final-state_part_in_r²SCAN_eV": -0.15}], "in_r²SCAN": {"bader_charge_without_and_with_the_hole_e": [-1.7, -0.99], "correction_for_the_hole's_images_already_included_eV": 2.29}}], "agreement_of_the_functionals": {"shifts_whose_sign_they_agree_on": 10, "shifts_whose_sign_they_disagree_on": 0, "other_shifts_within_0.1_eV_of_zero_in_one_or_more": 3, "their_mean_span": "0.15 eV, or 18% of the shifts' mean size"}, "clean_face's_top_atoms'_binding_energies_in_r²SCAN_eV": ["Al bonded to 3 O, 0.0 Å deep: 79.04", "O bonded to 3 Al, 0.1 Å deep: 535.48", "Al bonded to 6 O, 1.0 Å deep: 78.19", "Al bonded to 6 O, 1.3 Å deep: 78.65"], "structure": {"about": "In Å, with z along the outward normal. The atoms with lines are numbered, and the rest of the species and the slab's nearest atoms follow.", "cell_ang": [[12.576, 0.0, 0.0], [-6.288, 10.891, 0.0], [0.0, 0.0, 24.0]], "atoms": ["Co1 0.00 0.00 0.00", "C2 4.80 1.39 0.17", "O3 -2.11 4.59 0.66", "Co4 -0.29 2.35 0.87", "C5 -1.63 0.98 0.23", "C6 -1.39 3.70 0.65", "C7 -1.19 0.58 1.41", "C8 -2.81 -1.02 2.35", "O9 0.22 -0.03 -2.16", "Al10 4.12 1.43 -1.85", "Al11 -0.39 2.96 -1.70", "O12 1.71 -0.73 -4.27", "C -1.77 0.06 2.70", "C -2.52 1.20 3.41", "C -0.70 -0.53 3.62", "O 5.37 1.36 1.13", "C -0.38 -1.68 0.23", "O -0.55 -2.75 0.59", "C 1.68 -0.27 0.48", "O 2.73 -0.42 0.91", "C 0.18 2.61 2.55", "O 0.55 2.87 3.60", "C 1.38 2.57 0.38", "O 2.50 2.81 0.32", "H -3.29 -1.37 3.27", "H -2.37 -1.88 1.85", "H -3.59 -0.61 1.70", "H -3.23 1.68 2.73", "H -3.09 0.78 4.25", "H -1.85 1.96 3.80", "H -0.20 -1.37 3.13", "H 0.06 0.21 3.88", "H -1.15 -0.89 4.54", "H -2.53 1.21 -0.32", "O 3.83 3.05 -2.28", "O 5.67 0.83 -2.29", "O 2.82 0.39 -2.23", "O -1.65 1.97 -2.33", "O 1.15 2.41 -2.28", "O -0.65 4.58 -2.24", "Al 0.53 -1.67 -2.74", "Al -1.28 0.43 -3.09", "Al 0.52 -1.70 -5.37", "Al 1.41 0.96 -3.36", "Al 3.22 -1.16 -3.05", "Al 3.26 -1.20 -5.68", "O 2.08 -2.28 -2.26", "O -4.25 1.53 -2.25", "O 3.51 -2.62 -4.39", "O -0.91 -1.10 -4.31", "O 4.30 -0.22 -4.39", "O -0.16 1.33 -4.41", "O 0.74 -3.25 -4.34", "O -2.41 -0.71 -2.26", "O 1.93 -2.16 -6.57", "O -0.76 -2.74 -2.29", "O 0.23 -0.25 -6.58", "Al -4.00 -0.15 -2.27"]}, "run_times": ["the ground state of a slab in VASP, in PBEsol and then r²SCAN and then HSE06, with its answer to a field (170 atoms): 2,607 s on 16 vCPUs (AMD EPYC).", "a core hole of a slab in VASP, in PBEsol and then r²SCAN and then HSE06, 12 runs (170 atoms): 1,306 to 2,920 s each on 16 vCPUs (AMD EPYC, Intel Xeon)."]}